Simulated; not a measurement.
{"formula": "In4Sn3O12", "space_group": "P1", "property": "orbital make-up of the electronic states", "method": {"name": "r²SCAN, with Löwdin's projections of the states", "program": "our DFT code", "known_error": "In our tests on 61 crystals, our DFT code and VASP agreed within 0.05 eV on a centre and 1 point on a share nine times in ten, but another choice of orbitals often changes a share by 10 to 60% of itself, and typically moves a centre by 0.1 eV, or by 0.3 for an early metal's d and 0.7 for a metal's p."}, "notes": ["Our DFT code projects the states on free atoms' orbitals, made orthogonal by Löwdin's method, and our own script averages over energy, so counts and shares are approximate.", "A shell's centre is the mean energy of the middle 80% of its filled states, over all its element's atoms, and its marks are the means around their 10% and 90% points. Its count includes its share of the bonds, so a formally empty shell has one too.", "What a shell has below the lowest energy that is counted, as in the 2s bands of N, O and F, is left out, so its count can be short.", "Energies are from the valence-band top, and states are counted down to −12 eV, or −17 for In 5s and Sn 5s. A shell may have gaps between its marks, so its centre is a mean and needn't be a level. Weight in a distant band can pull a mark far out, and the centre too.", "The shares of the highest filled and the lowest empty state are means over any states that are degenerate with them. Those within 0.3 eV can differ, since a flatter band nearby can outweigh that state.", "The rest of the states lies in shells that aren't named, such as most elements' outer s, or in no orbital, as between the atoms.", "These states are calculated without spin–orbit coupling, which would split In 5p and Sn 5p.", "The remaining notes are on the crystal's structure and ground state.", "The gap of an oxide of Zn, Cd, In or tetravalent Sn in r²SCAN is often half the real one."], "structure": {"cell": {"a": 6.184, "b": 6.242, "c": 6.273, "alpha": 99.47, "beta": 99.46, "gamma": 99.46}, "sites": [["In", "1a", 0, 0, 0], ["In", "1a", 0.0924, 0.5525, 0.2547], ["In", "1a", 0.5343, 0.2897, 0.18], ["In", "1a", 0.7058, 0.8153, 0.4666], ["Sn", "1a", 0.2558, 0.0831, 0.5444], ["Sn", "1a", 0.3968, 0.6902, 0.8627], ["Sn", "1a", 0.7922, 0.3746, 0.7243], ["O", "1a", 0.0781, 0.5859, 0.9063], ["O", "1a", 0.2159, 0.2647, 0.294], ["O", "1a", 0.3022, 0.7595, 0.5544], ["O", "1a", 0.3403, 0.0032, 0.9568], ["O", "1a", 0.4521, 0.373, 0.7511], ["O", "1a", 0.478, 0.6252, 0.1739], ["O", "1a", 0.574, 0.105, 0.4609], ["O", "1a", 0.7147, 0.7684, 0.8058], ["O", "1a", 0.8106, 0.2736, 0.0248], ["O", "1a", 0.8144, 0.4975, 0.4479], ["O", "1a", 0.9856, 0.1179, 0.6822], ["O", "1a", 0.9841, 0.8667, 0.2874]], "relaxed_in": "r²SCAN", "starting_structure": "a calculated one from the Materials Project"}, "values": {"filled_shells": {"In 5s": {"electrons_per_atom": 0.6, "centre_eV": -4.63, "lower_mark_eV": -6.2, "upper_mark_eV": -2.9}, "In 5p": {"electrons_per_atom": 0.7, "centre_eV": -2.86, "lower_mark_eV": -4.4, "upper_mark_eV": -1.3}, "Sn 5s": {"electrons_per_atom": 0.7, "centre_eV": -6.19, "lower_mark_eV": -7.1, "upper_mark_eV": -4.0}, "Sn 5p": {"electrons_per_atom": 0.9, "centre_eV": -3.47, "lower_mark_eV": -4.9, "upper_mark_eV": -1.7}, "O 2p": {"electrons_per_atom": 5.0, "centre_eV": -2.05, "lower_mark_eV": -4.9, "upper_mark_eV": -0.3}}, "shares_within_0.3_eV_of_the_valence_band_top_percent": {"O 2p": 96, "the rest": 3}, "shares_within_0.3_eV_of_the_conduction_band_bottom_percent": {"In 5s": 34, "Sn 5s": 27, "O 2p": 8, "In 5p": 2, "Sn 5p": 1, "the rest": 28}, "shares_of_the_highest_filled_state_percent": {"O 2p": 97, "the rest": 3}, "shares_of_the_lowest_empty_state_percent": {"In 5s": 38, "Sn 5s": 30, "O 2p": 2, "the rest": 30}}, "ground_state": {"method": "r²SCAN", "program": "our DFT code", "energy_above_hull_meV_per_atom": 40, "magnetic_order": "none"}, "run_times": {"this_property": ["Our DFT code, r²SCAN single point with density of states (19 atoms, 80 k-points, 810-point k-mesh for the density of states): 1.7 min on 16 vCPUs (AMD EPYC)."]}}